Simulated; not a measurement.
{"formula": "Fe2Ni3Rh", "space_group": "Cmmm", "property": "relaxed structure and formation energy", "method": {"name": "r²SCAN", "program": "dft", "known_error": "On magnetic metals in our tests, it missed measured formation enthalpies by 0.08 eV per atom and volumes by 2% on average. Its competing phases and elements may have used any of our builds. Put on one zero, their energies agreed within 0.13 meV per atom in nine of ten, but about one magnetic run in fifty ended in another state."}, "notes": ["A learned potential took the relaxation's first steps, and DFT finished it. No distortion of lower symmetry was looked for, except any that an order of spins or orbitals brings, so the crystal may be unstable against one.", "The hull is built from a list of measured and predicted phases of these elements, in the same method. Most of those were relaxed by a learned potential and then loosely by DFT, which in a few left the potential's cell as it was.", "In our tests the cohesive energies of 22 transition metals missed by 0.4 eV per atom on average, and a compound carries its elements' errors in proportion.", "The states at the Fermi level are averaged over about 0.1 eV.", "A label such as Ni1 counts that element's sites, in the structure's order.", "The formation energy is relative to ferromagnetic bcc Fe, ferromagnetic fcc Ni and fcc Rh.", "Our list of phases has no other structure of this formula, so none was compared.", "r²SCAN puts the magnetic metals Cr, Fe and Co too low in energy beside many of their compounds, so one that has been made can seem unstable, most of all where that element is among its competing phases. In our tests, the formation energies of CoSb, Co₂P, Zr₂Co, HfCo₂, FeGe, FeSi and Cr₃Si lay about 0.1 to 0.2 eV per atom above measured ones, but those of Pt's alloys with Cr or Fe (CrPt₃, FePt, FePt₃ and Fe₃Pt) lay about as far below.", "The calculation leaves out spin–orbit coupling, which is strong on Rh, and can change or remove the moments, and with them the order and any gap.", "r²SCAN can give a metal moments that are too large, or that the real one lacks, and can choose the wrong order."], "values": {"formation_energy_eV_per_atom": -0.117, "energy_above_hull_meV_per_atom": 48, "cohesive_energy_eV_per_atom": 4.91, "band_gap_eV": 0.0, "states_at_fermi_level_per_eV_per_atom": 0.62, "unenhanced_sommerfeld_coefficient_mJ_per_K2_per_mol_of_atoms": 1.46, "density_g_per_cm3": 9.26, "volume_Å3_per_atom": 11.67, "magnetic_order": "ferromagnetic", "kind_of_order_is_decided_in_this_method": true, "net_moment_μB_per_formula_unit": 9.18, "dimensions_of_bonding": 3, "is_polar": false, "nearest_neighbours_Å": {"Ni–Ni": 2.52, "Fe–Ni": 2.53, "Fe–Rh": 2.54}, "neighbours": {"Fe": "8 Ni (2 at 2.53, 2 at 2.54 and 4 at 2.55 Å), 2 Rh at 2.54 Å and 2 Fe at 2.56 Å [cuboctahedron]", "Ni1": "4 Fe at 2.54 Å, 4 Rh at 2.55 Å and 4 Ni at 2.56 Å [cuboctahedron]", "Ni2": "4 Ni (2 at 2.52 and 2 at 2.56 Å), 6 Fe (2 at 2.53 and 4 at 2.55 Å) and 2 Rh at 2.56 Å [cuboctahedron]", "Rh": "4 Fe at 2.54 Å and 8 Ni (4 at 2.55 and 4 at 2.56 Å) [cuboctahedron]"}, "shortest_distances_of_other_pairs_Å": {"Rh–Rh": 3.6}, "lowest_mixture_of_other_formulas": [{"formula": "FeNi3", "space_group": "Pm-3m", "share_of_atoms": 0.667, "formation_energy_eV_per_atom": -0.13, "structure_is_from": "the Materials Project"}, {"formula": "FeRh", "space_group": "Pm-3m", "share_of_atoms": 0.333, "formation_energy_eV_per_atom": -0.235, "structure_is_from": "the Materials Project"}], "energy_above_that_mixture_meV_per_atom": 48}, "structure": {"cell": {"a": 3.609, "b": 10.78, "c": 3.601}, "sites": [["Fe", "4i", 0, 0.3343, 0], ["Ni", "2c", 0.5, 0, 0.5], ["Ni", "4j", 0, 0.1687, 0.5], ["Rh", "2a", 0, 0, 0]], "relaxed_in": "r²SCAN", "before_relaxation": {"source": "a calculated one from the Alexandria database", "space_group": "Cmmm", "cell": {"a": 3.616, "b": 10.858, "c": 3.644}, "sites": [["Fe", "4i", 0, 0.3328, 0], ["Ni", "2c", 0.5, 0, 0.5], ["Ni", "4j", 0, 0.1692, 0.5], ["Rh", "2a", 0, 0, 0]]}}, "run_times": {"relaxation_and_ground_state": ["The learned potential PET-OMat, first guess at the structure, which DFT may not use (6 atoms): 16 s on 4 vCPUs (AMD EPYC).", "r²SCAN single point, 16 runs: from 9 s (6 atoms, 480 k-points, light settings) to 35 s (6 atoms, 1,344 k-points, spin-polarised) on 4 vCPUs (AMD EPYC), summing to 5.2 min.", "r²SCAN single point, 6 runs (spin-polarised): from 10 s (12 atoms, 240 k-points, light settings) to 23 s (12 atoms, 600 k-points) on 16 vCPUs (AMD EPYC), summing to 94 s.", "r²SCAN relaxation, 3 runs (spin-polarised): from 13 s (6 atoms, 540 k-points, 5 steps) to 26 s (12 atoms, 270 k-points, 6 steps) on 16 vCPUs (AMD EPYC), summing to 62 s.", "r²SCAN single point with band energies (6 atoms, 1,344 k-points, bands at 485 k-points, spin-polarised): 18 s on 16 vCPUs (AMD EPYC).", "Together these used 68 vCPU-minutes."]}}